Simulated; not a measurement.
{"formula": "BeCN2", "space_group": "I-42d", "property": "relaxed structure and formation energy", "method": {"name": "r²SCAN", "program": "dft", "known_error": "On compounds other than oxides and halides in our tests, it missed measured formation enthalpies by 0.06 eV per atom and volumes by 1.6% on average. Its competing phases and elements may have used any of our builds. Put on one zero, their energies agreed within 0.13 meV per atom in nine of ten, but about one magnetic run in fifty ended in another state."}, "notes": ["A learned potential took the relaxation's first steps, and DFT finished it. No distortion of lower symmetry was looked for, except any that an order of spins or orbitals brings, so the crystal may be unstable against one.", "The hull is built from a list of measured and predicted phases of these elements, in the same method. Most of those were relaxed by a learned potential and then loosely by DFT, which in a few left the potential's cell as it was.", "The formation energy is relative to hcp Be, graphite and N₂ molecules.", "The gap in r²SCAN is typically 20 to 30% too narrow, by our tests."], "values": {"formation_energy_eV_per_atom": -0.534, "energy_above_hull_meV_per_atom": 61, "cohesive_energy_eV_per_atom": 5.78, "band_gap_eV": 4.89, "gap_is_direct": false, "least_direct_gap_eV": 4.94, "density_g_per_cm3": 2.16, "volume_Å3_per_atom": 9.42, "magnetic_order": "none", "dimensions_of_bonding": 3, "is_polar": false, "nearest_neighbours_Å": {"C–N": 1.22, "Be–N": 1.72}, "neighbours": {"Be": "4 N (2 at 1.72 and 2 at 1.78 Å) [BeN₄ tetrahedron, angles 102 to 119°]", "C": "2 N at 1.22 Å (174° apart)", "N": "1 C at 1.22 Å and 2 Be at 1.72 and 1.78 Å"}, "shortest_distances_of_other_pairs_Å": {"Be–Be": 3.06}, "lowest_mixture_of_other_formulas": [{"formula": "Be3N2", "space_group": "Ia-3", "share_of_atoms": 0.417, "formation_energy_eV_per_atom": -1.219, "structure_is_from": "the Materials Project"}, {"formula": "N2", "space_group": "Pa-3", "share_of_atoms": 0.333, "formation_energy_eV_per_atom": -0.016, "structure_is_from": "the Materials Project"}, {"formula": "C", "share_of_atoms": 0.25}], "energy_above_that_mixture_meV_per_atom": -21}, "structure": {"cell": {"a": 7.723, "c": 5.052}, "sites": [["Be", "8d", 0.0525, 0.25, 0.125], ["C", "8d", 0.5625, 0.25, 0.125], ["N", "16e", 0.0708, 0.6977, 0.3977]], "relaxed_in": "r²SCAN", "before_relaxation": {"source": "a guess, made by putting other elements into another crystal's structure, and relaxing or resizing it with learned potentials", "space_group": "I-42d", "cell": {"a": 7.783, "c": 5.072}, "sites": [["Be", "8d", 0.0533, 0.25, 0.125], ["C", "8d", 0.5639, 0.25, 0.125], ["N", "16e", 0.0709, 0.6973, 0.3993]]}}, "notes_on_the_results": {"notes": ["Through its 4 N, Be shares corners with 4 Be (Be–N–Be 122°). That count leaves out C.", "The crystal lies 61 meV per atom above another structure of this formula, one from our own calculations in space group Cmc2_1. That structure has a formation energy of −0.596 eV per atom and 7.5 Å³ per atom, and is listed with 8 atoms in its primitive cell. On its own mesh of k-points, that structure's gap is 1.4 eV in r²SCAN.", "The relaxed crystal is itself among the listed phases, one built by analogy with a form of ZnCN₂.", "No moments survive from a start with parallel spins.", "The band gap is indirect, from a point near k = (0, 0, 0.4) to a point near k = (0, 0, 0.32). At their nearest, the two edges' k-points lie 0.10 Å⁻¹ apart. The least direct gap lies at a point near k = (0, 0, 0.37). Here k is in the reciprocal axes of the conventional cell."]}, "run_times": {"relaxation_and_ground_state": ["The learned potential PET-MAD, first guess at the structure, which DFT may not use (16 atoms): 14 s on 4 vCPUs (AMD EPYC).", "r²SCAN single point, 2 runs (16 atoms): 10 s (256 k-points) and 11 s (81 k-points, spin-polarised) on 4 vCPUs (AMD EPYC).", "r²SCAN relaxation (16 atoms, 81 k-points, 6 steps): 11 s on 4 vCPUs (AMD EPYC).", "r²SCAN single point with band energies, 3 runs (16 atoms, 81 k-points): from 9 s (bands at 23 k-points) to 12 s (bands at 52 k-points) on 4 vCPUs (AMD EPYC), summing to 30 s.", "Together these used 5.1 vCPU-minutes."]}}